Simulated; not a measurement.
{"formula": "CdSe", "space_group": "P6_3mc", "property": "core-level shift in X-ray photoemission", "of": {"line": "Se 3d", "reference": "2H-NbSe₂, in space group 194"}, "method": {"name": "r²SCAN without spin–orbit coupling, with a core electron taken out of one atom in a supercell of 72 atoms, and the valence electrons relaxed (ΔSCF). Our own script subtracts the reference crystal's result", "program": "VASP 6.6.1, with our DFT code and pydefect 0.10.1 for a charged supercell's images", "known_error": "In our tests on 31 lines of mostly covalent crystals with a gap and no oxygen or halogen, it missed the measured shifts by 0.3 eV on average, usually too high, and by about 0.9 in diamond, AlN and ZnS, while in ionic oxides most shifts were about 1 eV too high."}, "notes": ["The hole leaves the supercell charged. The screening part includes a correction of +0.25 eV for its periodic images, with the electrons' permittivity of 6.3 to 6.4 that our DFT code gives in r²SCAN.", "Counted from the valence band's top, as the known error's measurements of such crystals are too, a shift tells as much of that top as of the atom's charge. Counted from the Fermi level, as most spectra are, the line would lie higher by up to that top's real distance from the conduction band. The top is r²SCAN's, whose error differs between kinds of state, so a small shift between two crystals with unlike tops may be the functional's.", "A positive shift is a higher binding energy than the reference's. The initial-state part is from the level's depth in the ground state, and the screening part is positive where the hole is screened less well than in the reference. Satellites, vibrations and surfaces are left out.", "The level's depth is from the crystal's own cell, and the screening part from two runs of the supercell with the same settings, with the hole and without. There the hole's atom is a species of its own, and the others may have softer PAW files.", "The reference was calculated at its measured structure."], "caution": "The crystal's structure or ground state is in some doubt; see the notes after the results.", "structure": {"cell": {"a": 4.317, "c": 7.042}, "sites": [["Cd", "2b", "1/3", "2/3", 0], ["Se", "2b", "1/3", "2/3", 0.3757]], "relaxed_in": "r²SCAN+rVV10", "starting_structure": "a measured one from the Crystallography Open Database"}, "values": {"binding_energy_from_the_valence_band_top_eV": 53.11, "binding_energy_shift_eV": 0.01, "initial_state_part_eV": -0.66, "screening_part_eV": 0.67, "counted_from": "the valence band's top", "reference_counted_from": "the Fermi level"}, "ground_state": {"method": "r²SCAN+rVV10", "program": "our DFT code", "energy_above_hull_meV_per_atom": 0, "magnetic_order": "none"}, "notes_on_the_results": {"notes": ["The remaining notes are on the crystal's structure and ground state.", "At its size, the gap in r²SCAN+rVV10 is typically 20 to 40% too narrow, by our tests, and can be under half the real one."]}, "run_times": {"this_property": ["Our DFT code, r²SCAN DFPT permittivity and Born charges with their ground state (4 atoms, 320 k-points, 700-point k-mesh for the density and further k-points of its own for the field's response): 62 s on 4 vCPUs (AMD EPYC).", "pydefect, image-charge correction: 1 s on 4 vCPUs (AMD EPYC).", "Its runs, timed or not, include those on its reference."]}}